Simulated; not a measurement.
{"formula": "Ag5(PO4)F2", "space_group": "Amm2", "property": "refractive index and optical absorption", "method": {"name": "r²SCAN by independent particles, moved to HSE06's gap, without excitons, local fields, phonons or spin–orbit coupling", "program": "dft", "known_error": "In our tests on 54 crystals with direct gaps over 1.2 eV, it missed the refractive index measured below the gap by 3% on average, while Abbe numbers were about a quarter too high, and absorption near the edge was often only half the measured."}, "notes": ["The onsets share the error of HSE06's gap. In our tests on 80 compounds of Cu or Ag, HSE06 missed the measured gap by 0.35 eV on average, and was usually too narrow.", "The remaining notes are on the crystal's structure and ground state.", "r²SCAN puts Cu's and Ag's filled d levels too high, so such a compound's gap is typically 0.8 to 1.5 eV too narrow, and can close."], "caution": "Some of these results are doubtful; see the notes after them.", "structure": {"cell": {"a": 6.813, "b": 8.849, "c": 5.519}, "sites": [["Ag", "2a", 0, 0, 0], ["Ag", "8f", 0.2594, 0.1649, 0.3934], ["P", "2b", 0.5, 0, 0.8863], ["O", "4c", 0.3182, 0, 0.0546], ["O", "4e", 0.5, 0.1438, 0.7273], ["F", "4d", 0, 0.1886, 0.6669]], "relaxed_in": "r²SCAN", "starting_structure": "a calculated one, made by putting other elements into a structure from the Materials Project or the Crystallography Open Database and relaxing it with the learned potential PET-OMat"}, "values": {"refractive_index_at_long_wavelengths": 1.96, "electronic_permittivity": 3.84, "refractive_index_at_589_nm": 2.04, "refractive_index_at_589_nm_by_polarisation": {"along a": 2.02, "along b": 2.04, "along c": 2.06}, "birefringence_at_long_wavelengths": 0.03, "birefringence_at_589_nm": 0.042, "abbe_number": null, "onset_of_direct_absorption_at_1_per_μm_eV": 2.75, "onset_above_band_gap_eV": 1.25, "onset_of_direct_absorption_at_10_per_μm_eV": 3.65, "direct_absorption_at_589_nm_per_μm": 0.045, "efficiency_of_an_ideal_solar_cell_0.5_μm_thick_by_direct_absorption_percent": 5.5}, "ground_state": {"method": "r²SCAN", "program": "dft", "energy_above_hull_meV_per_atom": 22, "magnetic_order": "none"}, "notes_on_the_results": {"notes": ["Every transition is moved up by 1.21 eV, which makes the least direct gap 1.89 eV, as in HSE06. The band gap in HSE06 is 1.49 eV, and without phonons nothing is absorbed between the two.", "The transition across r²SCAN's least direct gap, at Γ, is forbidden or nearly so: its Kane energy 2|p|²/m is under 0.01 eV. No transition at that point up to 3.0 eV higher has a mean Kane energy of 1 eV.", "Direct absorption that is under 1 per μm, but can still matter in a thick piece, begins at the least direct gap of 1.89 eV.", "The polarisations' onsets lie close together: their spread, from where one reaches 1 per μm to where all do, is 0.04 eV.", "Light of 589 nm lies above the direct gap, so the index there is the real part of a complex one, which we haven't tested and which can change fast with the wavelength. The mean index rises by 0.0884 from 656 to 486 nm, for an Abbe number of 11.8, which doesn't count, since the crystal absorbs at or near those wavelengths.", "Sunlight (AM1.5G) offers 29.3 mA/cm² above the band gap of 1.49 eV, of which a film 500 nm thick on a mirror, with no reflection at its front, absorbs 5.2 by direct transitions. With only the radiative loss of a perfect absorber with that gap, a film's efficiency would be 5.5%. With so indirect a gap a real film also absorbs with a phonon's help, as silicon does, and could be far more efficient. That is as uncertain as the absorption near the edge.", "The shift exceeds the gap that it corrects, so the strength of the absorption near the edge is uncertain.", "The remaining notes are on the crystal's structure and ground state.", "The crystal's relaxation moved far from the starting structure."]}, "run_times": {"this_property": ["HSE06 single point with band energies (12 atoms, 90 k-points, bands at 2 k-points): 39 s on 16 vCPUs (AMD EPYC).", "r²SCAN single point with independent-particle optics, 2 runs (12 atoms, 192 k-points): 64 s (1 k-point for the optics, 16 empty bands) and 4.5 min (37 empty bands) on 4 vCPUs.", "Together these used 33 vCPU-minutes."]}}